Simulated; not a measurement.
{"formula": "Nb3N", "space_group": "Pnma", "property": "Bader charges", "method": {"name": "r²SCAN, with Bader's analysis of the density", "program": "our DFT code", "known_error": "In our tests on over 100 crystals, our DFT code's and VASP's mean charges of an element differed by 0.01 e in the median, and by about 0.3 e at most, in perchlorates, where our DFT code's match a calculation with all the electrons."}, "notes": ["Sites are numbered by element in the order of the structure's list, and are given only where an element's atoms differ by 0.05 e or more.", "A Bader charge is not an oxidation state: in a salt it's usually smaller, and in an alloy it also counts how the atoms share the space.", "Our own script averages the atoms' charges, and gives any maximum of the density on a bond between two like atoms of a non-metal or metalloid to those atoms.", "Electrons between the atoms, as in an electride, count as an atom's unless the density has a maximum there."], "values": {"mean_charges_e": {"Nb": 0.59, "N": -1.78}, "charges_of_unlike_sites_e": {"Nb1": 0.66, "Nb2": 0.56}, "mean_basin_volumes_Å3": {"Nb": 16.9, "N": 9.8}}, "structure": {"cell": {"a": 5.517, "b": 8.014, "c": 5.471}, "sites": [["Nb", "4c", 0.0722, 0.25, 0.1332], ["Nb", "8d", 0.1637, 0.0732, 0.6577], ["N", "4a", 0, 0, 0]], "relaxed_in": "r²SCAN", "starting_structure": "a calculated one from the Alexandria database"}, "ground_state": {"method": "r²SCAN", "program": "our DFT code", "energy_above_hull_meV_per_atom": 76, "magnetic_order": "none"}, "run_times": {"this_property": ["Our DFT code, r²SCAN single point with Bader charges (16 atoms, 392 k-points): 23 s on 16 vCPUs (AMD EPYC)."]}}